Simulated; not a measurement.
{"material": "Ru on CdTe(001)", "family": "semiconductors under one contact", "design": {"semiconductor": "CdTe", "face": "(001)", "contact": "Ru"}, "name": "Ru on CdTe(001)", "semiconductor": "CdTe", "semiconductor_face": "(001)", "contact": "Ru", "contact_structure": "hcp", "contact_space_group": "P6_3/mmc", "spin": "none, so any magnetic order is left out", "terminating_element": null, "segregated_element": null, "method": "Periodic cells of alternating semiconductor and contact, each with two interfaces and its own orientation of the contact, which takes the strain. The learned potential PET-MAD chose each cell's endings and arrangement. Our DFT code then relaxed all but the semiconductor's middle in r²SCAN (PAW, 480 eV). A barrier joins r²SCAN's Fermi level to the bulk's HSE06 band edges through the electrostatic potential in that middle, with spin–orbit coupling in the valence edge. It and the interface energy are means of the cell's two interfaces. The interface energy is against the bulk semiconductor and the strained contact, whose strain energy is the learned potential's, at the chemical potentials given, which are in the middle of any range that is left free, and against the pure element for any added atoms. That with no reservoir has each cell at the potentials that favour it least, of those that the two crystals allow. A relaxation has settled once its forces are under 0.12 eV/Å and the next step promises under 0.03 eV, or once they are under 0.35 eV/Å and two steps have gained under 0.03 eV.", "check_against_measurements": {"summary": "The calculated electron barriers were compared with 84 published values, for cleanly laid metals and a few silicides on 16 semiconductors, and their difference between two semiconductors under one contact was 0.42 eV off (root mean square), or 0.38 eV without two partly finished cases. Diamond, SiC, GaN and ZnO were then set aside, as their barriers had been 0.6 to 1.2 eV off in separate checks of changing the contact, and on the other eleven it was 0.30 eV off, against 0.58 eV for predicting none, with barriers that were 0.16 eV too low on average, and nearly 0.4 eV on ZnS, ZnTe and CdTe. The difference between two contacts on one III–V crystal was worse than predicting none, and so was that between two nitrides or other such compounds on Si or Ge. On Ge, counting a later comparison, six of the seven contacts that were calculated under 0.35 eV measure 0.49 to 0.60. The ordered alloys, InAs, GaSb, AlSb, AlP, BP, BAs, BeTe, CdSe, the polar faces of CdS, compound contacts on any of these but Si and Ge, hole barriers, interface energies and the effect of changing the face are unchecked.", "properties": {"electron barrier": {"bar": "missed, with an error in a change of 0.42 eV, against a bar of 0.40 and 1.50 for predicting no change, once two partly finished cases are counted", "least_change_taken_as_resolved": "0.45 eV"}}, "failed": {"a barrier's change between two contacts on one III–V crystal": "an error in a change of 0.22 eV, against a bar of 0.40 and 0.17 for predicting no change", "a barrier's change between two nitrides or other such compounds on Si or Ge": "an error in a change of 0.36 eV, against a bar of 0.40 and 0.26 for predicting no change"}}, "notes": ["every interface is clean and at 0 K; the search lets the outer 3 to 4 Å of each crystal mix, which for a reactive metal can take up most or all of the contact, as that may be only 11 Å thick", "the search is short and can miss the lowest arrangement, and the barriers have no image lowering or band bending", "the k-mesh is shifted to leave out the zone's centre, so states at a band's very edge aren't sampled; a negative barrier means that the Fermi level lies in the band, and its size is rough", "VASP supplied the band edges' small steps from the k-mesh to the true extrema, and the spin–orbit shift"], "caution": "Some of these results are doubtful; see the notes after them.", "electron_barrier_eV": 0.6, "hole_barrier_eV": 0.64, "hse06_band_gap_eV": 1.24, "interface_energy_J_per_m2": 1.83, "interface_energy_with_no_reservoir_J_per_m2": 2.08, "values_are": "means over the cells", "cells_without_a_result": 0, "barrier_standard_error_eV": 0.13, "barrier_standard_error_is": "from the difference between a cell's two interfaces", "chemical_potentials_against_the_elements_eV": {"Cd": -0.57, "Te": -0.57, "Ru": 0.0}, "cells": [{"contact_face": "(10-11)", "contact_strains_percent": [-1.9, -4.6], "area_angstrom2": 86.1, "formula": "Cd28Ru98Te32", "electron_barrier_eV": 0.59, "hole_barrier_eV": 0.65, "interface_energy_J_per_m2": 1.92, "rough_electron_barriers_at_the_semiconductors_upper_and_lower_faces_from_the_field_in_its_middle_eV": [0.72, 0.45], "k_mesh": [4, 4, 1], "largest_force_eV_per_angstrom": 0.087, "relaxation_settled": true, "thickest_mixed_layer_angstrom": 0.0, "contact_atoms": 98, "contact_atoms_over_3.6_angstrom_from_the_semiconductors": 70, "structure_from_the_learned_potential": {"lattice_angstrom": [[-9.278, 0.0, 0.0], [-4.639, -9.278, 0.0], [-4.556, -3.406, 38.429]], "species": ["Ru", "Ru", "Ru", "Ru", "Ru", "Ru", "Ru", "Ru", "Ru", "Ru", "Ru", "Ru", "Ru", "Ru", "Ru", "Ru", "Ru", "Ru", "Ru", "Ru", "Ru", "Ru", "Ru", "Ru", "Ru", "Ru", "Ru", "Ru", "Te", "Te", "Te", "Te", "Cd", "Cd", "Cd", "Cd", "Te", "Te", "Te", "Te", "Cd", "Cd", "Cd", "Cd", "Te", "Te", "Te", "Te", "Cd", "Cd", "Cd", "Cd", "Te", "Te", "Te", "Te", "Cd", "Cd", "Cd", "Cd", "Te", "Te", "Te", "Te", "Cd", "Cd", "Cd", "Cd", "Te", "Te", "Te", "Te", "Cd", "Cd", "Cd", "Cd", "Te", "Te", "Te", "Te", "Cd", "Cd", "Cd", "Cd", "Te", "Te", "Te", "Te", "Ru", "Ru", "Ru", "Ru", "Ru", "Ru", "Ru", "Ru", "Ru", "Ru", "Ru", "Ru", "Ru", "Ru", "Ru", "Ru", "Ru", "Ru", "Ru", "Ru", "Ru", "Ru", "Ru", "Ru", "Ru", "Ru", "Ru", "Ru", "Ru", "Ru", "Ru", "Ru", "Ru", "Ru", "Ru", "Ru", "Ru", "Ru", "Ru", "Ru", "Ru", "Ru", "Ru", "Ru", "Ru", "Ru", "Ru", "Ru", "Ru", "Ru", "Ru", "Ru", "Ru", "Ru", "Ru", "Ru", "Ru", "Ru", "Ru", "Ru", "Ru", "Ru", "Ru", "Ru", "Ru", "Ru", "Ru", "Ru", "Ru", "Ru"], "cartesian_positions_angstrom": [[-4.33, -5.209, -15.166], [-8.968, -3.898, -15.166], [-4.31, -2.562, -15.134], [-8.949, -6.544, -15.133], [-8.972, -9.192, -15.129], [-8.958, -1.232, -15.11], [-4.319, -7.875, -15.11], [-1.826, -2.562, -14.786], [-6.465, -6.547, -14.787], [-11.113, -5.215, -14.778], [-11.102, -7.873, -14.756], [-6.473, -3.893, -14.778], [-6.464, -1.235, -14.76], [-6.483, -9.193, -14.752], [-3.36, -6.52, -13.098], [-7.999, -2.588, -13.097], [-3.331, -3.913, -13.068], [-7.971, -5.196, -13.068], [-3.37, -1.214, -13.055], [-8.009, -7.894, -13.056], [-12.617, -9.193, -12.995], [-5.461, -2.618, -12.765], [-10.1, -6.49, -12.759], [-10.103, -3.906, -12.709], [-5.488, -7.896, -12.705], [-5.466, -5.202, -12.705], [-0.85, -1.212, -12.698], [-10.136, -9.195, -12.445], [-2.276, -2.559, -10.975], [-6.914, -6.551, -10.975], [-11.571, -7.48, -10.915], [-6.931, -1.635, -10.912], [-9.368, -4.786, -10.149], [-4.716, -4.383, -10.148], [-4.933, -9.22, -10.114], [-8.926, -9.235, -9.966], [-9.276, -2.35, -8.268], [-4.644, -6.894, -8.259], [-9.254, -6.937, -8.157], [-4.617, -2.283, -8.152], [-7.003, -2.315, -6.558], [-2.242, -2.335, -6.549], [-6.889, -6.947, -6.544], [-11.638, -6.97, -6.56], [-6.959, 0.0, -4.92], [-2.32, 0.0, -4.92], [-6.959, -4.639, -4.92], [-11.598, -4.639, -4.92], [-4.639, -4.639, -3.28], [-9.278, -4.639, -3.28], [0.0, 0.0, -3.28], [-4.639, 0.0, -3.28], [-4.639, -2.32, -1.64], [-9.278, -2.32, -1.64], [-4.639, -6.959, -1.64], [-9.278, -6.959, -1.64], [-11.598, -6.959, 0.0], [-6.959, -6.959, 0.0], [-6.959, -2.32, 0.0], [-2.32, -2.32, 0.0], [-11.598, -4.639, 1.64], [-6.959, -4.639, 1.64], [-6.959, 0.0, 1.64], [-2.32, 0.0, 1.64], [-9.278, -9.278, 3.28], [-4.639, -9.278, 3.28], [-4.639, -4.639, 3.28], [-9.278, -4.639, 3.28], [-9.278, -6.959, 4.92], [-4.639, -6.959, 4.92], [-4.639, -2.32, 4.92], [-9.278, -2.32, 4.92], [-2.276, -2.334, 6.55], [-6.952, -2.221, 6.587], [-11.554, -6.956, 6.552], [-6.954, -7.062, 6.586], [-7.489, -4.642, 8.045], [-2.493, -4.644, 8.101], [-11.811, -9.204, 8.268], [-2.538, -0.085, 8.267], [-5.184, -0.398, 10.202], [-9.811, -4.643, 10.165], [-5.21, -8.891, 10.218], [-6.248, -4.642, 10.429], [-3.385, -6.422, 10.922], [-3.375, -2.88, 10.93], [-8.041, -7.279, 11.021], [-8.039, -2.002, 11.02], [-4.691, -4.647, 12.543], [-9.424, -3.348, 12.772], [-9.427, -5.939, 12.773], [-9.46, -8.627, 12.797], [-9.46, -0.662, 12.801], [-4.821, -1.93, 12.817], [-4.822, -7.357, 12.823], [-6.893, -3.343, 13.122], [-6.894, -5.946, 13.124], [-6.951, -8.638, 13.146], [-6.95, -0.652, 13.147], [-11.543, -4.644, 13.138], [-11.56, -7.304, 13.152], [-2.281, -1.984, 13.155], [-8.428, -4.644, 14.819], [-3.808, -0.665, 14.844], [-13.086, -8.622, 14.845], [-3.812, -5.974, 14.839], [-3.812, -3.316, 14.839], [-8.446, -7.288, 14.862], [-8.446, -2.001, 14.862], [-5.938, -4.644, 15.183], [-10.594, -3.324, 15.188], [-10.595, -5.965, 15.19], [-5.965, -1.992, 15.211], [-5.966, -7.296, 15.214], [-10.592, -8.625, 15.231], [-1.314, -0.663, 15.231], [-7.386, -5.961, 16.97], [-2.747, -4.643, 16.966], [-7.387, -3.326, 16.97], [-7.389, -8.618, 16.983], [-12.027, -7.287, 16.966], [-2.749, -2.001, 16.964], [-7.388, -0.671, 16.981], [-4.894, -5.97, 17.319], [-9.537, -4.644, 17.317], [-4.895, -3.317, 17.319], [-4.895, -8.618, 17.328], [-9.532, -7.291, 17.326], [-9.533, -1.997, 17.326], [-4.895, -0.672, 17.328], [-6.34, -7.293, 19.072], [-10.979, -5.967, 19.074], [-6.338, -4.643, 19.074], [-1.703, -0.671, 19.076], [-10.98, -8.622, 19.073], [-1.701, -3.32, 19.073], [-6.341, -1.996, 19.073], [-3.85, -7.293, 19.427], [-8.49, -5.968, 19.427], [-3.851, -4.644, 19.43], [-8.492, -0.672, 19.431], [-8.49, -8.622, 19.432], [-8.493, -3.321, 19.428], [-3.853, -1.997, 19.428], [-5.299, -8.625, 21.171], [-9.938, -7.29, 21.172], [-5.296, -5.965, 21.181], [-9.937, -1.994, 21.185], [-5.298, -0.675, 21.18], [-9.936, -4.646, 21.183], [-5.294, -3.32, 21.182], [-12.084, -8.624, 21.519], [-7.444, -7.292, 21.52], [-12.08, -5.961, 21.541], [-7.444, -2.001, 21.531], [-2.803, -0.679, 21.541], [-7.443, -4.639, 21.531], [-2.807, -3.32, 21.538]]}, "structure_relaxed_in_r2scan": {"lattice_angstrom": [[-9.278, 0.0, 0.0], [-4.639, -9.278, 0.0], [-4.514, -3.406, 38.447]], "species": ["Ru", "Ru", "Ru", "Ru", "Ru", "Ru", "Ru", "Ru", "Ru", "Ru", "Ru", "Ru", "Ru", "Ru", "Ru", "Ru", "Ru", "Ru", "Ru", "Ru", "Ru", "Ru", "Ru", "Ru", "Ru", "Ru", "Ru", "Ru", "Te", "Te", "Te", "Te", "Cd", "Cd", "Cd", "Cd", "Te", "Te", "Te", "Te", "Cd", "Cd", "Cd", "Cd", "Te", "Te", "Te", "Te", "Cd", "Cd", "Cd", "Cd", "Te", "Te", "Te", "Te", "Cd", "Cd", "Cd", "Cd", "Te", "Te", "Te", "Te", "Cd", "Cd", "Cd", "Cd", "Te", "Te", "Te", "Te", "Cd", "Cd", "Cd", "Cd", "Te", "Te", "Te", "Te", "Cd", "Cd", "Cd", "Cd", "Te", "Te", "Te", "Te", "Ru", "Ru", "Ru", "Ru", "Ru", "Ru", "Ru", "Ru", "Ru", "Ru", "Ru", "Ru", "Ru", "Ru", "Ru", "Ru", "Ru", "Ru", "Ru", "Ru", "Ru", "Ru", "Ru", "Ru", "Ru", "Ru", "Ru", "Ru", "Ru", "Ru", "Ru", "Ru", "Ru", "Ru", "Ru", "Ru", "Ru", "Ru", "Ru", "Ru", "Ru", "Ru", "Ru", "Ru", "Ru", "Ru", "Ru", "Ru", "Ru", "Ru", "Ru", "Ru", "Ru", "Ru", "Ru", "Ru", "Ru", "Ru", "Ru", "Ru", "Ru", "Ru", "Ru", "Ru", "Ru", "Ru", "Ru", "Ru", "Ru", "Ru"], "cartesian_positions_angstrom": [[-4.332, -5.208, -15.2], [-8.97, -3.9, -15.198], [-4.31, -2.561, -15.173], [-8.952, -6.556, -15.171], [-8.97, -9.196, -15.162], [-8.956, -1.243, -15.151], [-4.316, -7.871, -15.143], [-1.816, -2.568, -14.814], [-6.455, -6.553, -14.816], [-11.109, -5.23, -14.8], [-11.1, -7.882, -14.78], [-6.472, -3.891, -14.795], [-6.461, -1.24, -14.78], [-6.466, -9.2, -14.773], [-3.348, -6.524, -13.142], [-7.992, -2.586, -13.139], [-3.31, -3.898, -13.116], [-7.951, -5.218, -13.118], [-3.355, -1.239, -13.112], [-7.997, -7.876, -13.112], [-12.578, -9.193, -12.997], [-5.446, -2.624, -12.774], [-10.087, -6.496, -12.77], [-10.066, -3.92, -12.695], [-5.466, -7.905, -12.715], [-5.425, -5.199, -12.707], [-0.825, -1.21, -12.725], [-10.062, -9.199, -12.47], [-2.306, -2.55, -11.008], [-6.946, -6.547, -11.005], [-11.608, -7.501, -10.961], [-6.958, -1.634, -10.952], [-9.368, -4.721, -10.116], [-4.715, -4.445, -10.125], [-4.974, -9.224, -10.113], [-8.982, -9.225, -9.93], [-9.287, -2.318, -8.224], [-4.657, -6.911, -8.221], [-9.27, -6.909, -8.142], [-4.625, -2.303, -8.145], [-6.998, -2.313, -6.55], [-2.27, -2.334, -6.537], [-6.917, -6.947, -6.535], [-11.643, -6.97, -6.552], [-6.959, 0.0, -4.92], [-2.32, 0.0, -4.92], [-6.959, -4.639, -4.92], [-11.598, -4.639, -4.92], [-4.639, -4.639, -3.28], [-9.278, -4.639, -3.28], [0.0, 0.0, -3.28], [-4.639, 0.0, -3.28], [-4.639, -2.32, -1.64], [-9.278, -2.32, -1.64], [-4.639, -6.959, -1.64], [-9.278, -6.959, -1.64], [-11.598, -6.959, 0.0], [-6.959, -6.959, 0.0], [-6.959, -2.32, 0.0], [-2.32, -2.32, 0.0], [-11.598, -4.639, 1.64], [-6.959, -4.639, 1.64], [-6.959, 0.0, 1.64], [-2.32, 0.0, 1.64], [-9.278, -9.278, 3.28], [-4.639, -9.278, 3.28], [-4.639, -4.639, 3.28], [-9.278, -4.639, 3.28], [-9.278, -6.959, 4.92], [-4.639, -6.959, 4.92], [-4.639, -2.32, 4.92], [-9.278, -2.32, 4.92], [-2.277, -2.327, 6.545], [-6.95, -2.216, 6.577], [-11.554, -6.954, 6.547], [-6.949, -7.065, 6.575], [-7.458, -4.642, 8.04], [-2.493, -4.64, 8.092], [-11.834, -9.206, 8.254], [-2.548, -0.075, 8.248], [-5.2, -0.369, 10.204], [-9.79, -4.64, 10.144], [-5.199, -8.908, 10.207], [-6.25, -4.647, 10.446], [-3.377, -6.396, 10.962], [-3.408, -2.86, 10.947], [-8.049, -7.264, 11.033], [-8.05, -2.027, 11.036], [-4.75, -4.636, 12.595], [-9.47, -3.351, 12.788], [-9.467, -5.928, 12.774], [-9.507, -8.616, 12.806], [-9.507, -0.662, 12.797], [-4.852, -1.918, 12.823], [-4.845, -7.357, 12.814], [-6.923, -3.32, 13.15], [-6.919, -5.965, 13.149], [-6.979, -8.626, 13.172], [-6.981, -0.656, 13.174], [-11.588, -4.645, 13.17], [-11.585, -7.297, 13.186], [-2.306, -1.991, 13.178], [-8.442, -4.638, 14.81], [-3.823, -0.665, 14.843], [-13.104, -8.611, 14.844], [-3.825, -5.971, 14.868], [-3.826, -3.304, 14.868], [-8.465, -7.285, 14.876], [-8.466, -1.994, 14.874], [-5.942, -4.642, 15.204], [-10.604, -3.321, 15.216], [-10.605, -5.964, 15.212], [-5.975, -1.992, 15.234], [-5.972, -7.287, 15.23], [-10.599, -8.623, 15.257], [-1.324, -0.665, 15.252], [-7.4, -5.962, 16.977], [-2.75, -4.639, 16.964], [-7.402, -3.317, 16.977], [-7.39, -8.611, 16.975], [-12.043, -7.282, 16.972], [-2.764, -1.995, 16.975], [-7.39, -0.667, 16.978], [-4.9, -5.966, 17.333], [-9.533, -4.645, 17.321], [-4.903, -3.322, 17.33], [-4.896, -8.618, 17.331], [-9.54, -7.293, 17.338], [-9.539, -1.994, 17.336], [-4.896, -0.67, 17.335], [-6.331, -7.287, 19.072], [-10.962, -5.964, 19.076], [-6.328, -4.641, 19.071], [-1.687, -0.666, 19.08], [-10.971, -8.62, 19.075], [-1.693, -3.316, 19.068], [-6.327, -1.995, 19.074], [-3.836, -7.296, 19.432], [-8.472, -5.968, 19.432], [-3.832, -4.649, 19.44], [-8.472, -0.677, 19.434], [-8.472, -8.623, 19.436], [-8.475, -3.323, 19.438], [-3.835, -1.999, 19.435], [-5.268, -8.625, 21.172], [-9.908, -7.295, 21.171], [-5.26, -5.968, 21.18], [-9.901, -1.999, 21.178], [-5.258, -0.676, 21.178], [-9.901, -4.643, 21.179], [-5.268, -3.319, 21.187], [-12.05, -8.633, 21.53], [-7.413, -7.296, 21.529], [-12.036, -5.968, 21.538], [-7.402, -2.002, 21.531], [-2.756, -0.684, 21.543], [-7.398, -4.648, 21.53], [-2.774, -3.325, 21.544]]}}, {"contact_face": "(10-11)", "contact_strains_percent": [5.4, -6.8], "area_angstrom2": 64.6, "formula": "Cd21Ru69Te25", "electron_barrier_eV": 0.61, "hole_barrier_eV": 0.63, "interface_energy_J_per_m2": 1.75, "rough_electron_barriers_at_the_semiconductors_upper_and_lower_faces_from_the_field_in_its_middle_eV": [0.4, 0.83], "k_mesh": [4, 4, 1], "largest_force_eV_per_angstrom": 0.054, "relaxation_settled": true, "thickest_mixed_layer_angstrom": 0.0, "contact_atoms": 69, "contact_atoms_over_3.6_angstrom_from_the_semiconductors": 48, "structure_from_the_learned_potential": {"lattice_angstrom": [[4.639, 4.639, 0.0], [-9.278, 4.639, 0.0], [-4.331, -0.067, 38.677]], "species": ["Ru", "Ru", "Ru", "Ru", "Ru", "Ru", "Ru", "Ru", "Ru", "Ru", "Ru", "Ru", "Ru", "Ru", "Ru", "Ru", "Ru", "Ru", "Ru", "Ru", "Te", "Te", "Te", "Cd", "Cd", "Cd", "Te", "Te", "Te", "Cd", "Cd", "Cd", "Te", "Te", "Te", "Cd", "Cd", "Cd", "Te", "Te", "Te", "Cd", "Cd", "Cd", "Te", "Te", "Te", "Cd", "Cd", "Cd", "Te", "Te", "Te", "Cd", "Cd", "Cd", "Te", "Te", "Te", "Cd", "Cd", "Cd", "Te", "Te", "Te", "Te", "Ru", "Ru", "Ru", "Ru", "Ru", "Ru", "Ru", "Ru", "Ru", "Ru", "Ru", "Ru", "Ru", "Ru", "Ru", "Ru", "Ru", "Ru", "Ru", "Ru", "Ru", "Ru", "Ru", "Ru", "Ru", "Ru", "Ru", "Ru", "Ru", "Ru", "Ru", "Ru", "Ru", "Ru", "Ru", "Ru", "Ru", "Ru", "Ru", "Ru", "Ru", "Ru", "Ru", "Ru", "Ru", "Ru", "Ru", "Ru", "Ru"], "cartesian_positions_angstrom": [[-5.396, 5.913, -15.184], [1.078, 1.274, -15.175], [-2.651, 5.925, -15.16], [-1.71, 1.286, -15.153], [0.147, 5.887, -15.141], [-6.958, 3.778, -14.852], [1.387, 3.774, -14.826], [-1.41, 3.781, -14.809], [-5.119, 8.414, -14.812], [-4.19, 3.753, -14.801], [-6.776, 6.842, -13.138], [-0.285, 2.205, -13.108], [-1.199, 6.843, -13.117], [-4.024, 6.894, -13.086], [-3.079, 2.214, -13.07], [-2.815, 4.782, -12.816], [-5.505, 4.745, -12.782], [-8.318, 4.754, -12.802], [2.916, 4.747, -12.762], [0.068, 4.682, -12.628], [-1.7, 3.345, -11.022], [-6.978, 3.411, -11.021], [1.778, 3.375, -10.913], [0.25, 6.26, -10.481], [-4.396, 5.339, -10.316], [-0.292, 0.299, -10.132], [-4.678, 7.209, -8.254], [-0.023, 2.324, -8.149], [-4.586, 2.9, -8.104], [-2.298, 2.291, -6.542], [-2.341, 6.955, -6.607], [2.305, 2.283, -6.574], [-2.32, 4.639, -4.92], [-6.959, 4.639, -4.92], [2.32, 4.639, -4.92], [0.0, 0.0, -3.28], [0.0, 4.639, -3.28], [-4.639, 4.639, -3.28], [0.0, 2.32, -1.64], [0.0, 6.959, -1.64], [-4.639, 6.959, -1.64], [-2.32, 6.959, 0.0], [2.32, 2.32, 0.0], [-2.32, 2.32, 0.0], [-6.959, 4.639, 1.64], [2.32, 4.639, 1.64], [-2.32, 4.639, 1.64], [0.0, 4.639, 3.28], [-4.639, 4.639, 3.28], [0.0, 0.0, 3.28], [0.0, 6.959, 4.92], [-4.639, 6.959, 4.92], [0.0, 2.32, 4.92], [2.327, 2.191, 6.52], [-2.375, 2.47, 6.585], [-2.34, 7.043, 6.587], [-1.968, 4.736, 8.161], [-6.536, 4.655, 8.273], [2.188, 4.59, 8.108], [-9.13, 4.852, 9.005], [-2.908, 4.757, 10.729], [1.478, 3.879, 10.764], [-0.961, 2.284, 11.001], [-4.825, 7.314, 11.231], [-0.019, 6.722, 11.42], [-7.182, 5.217, 12.256], [-0.577, 0.66, 13.069], [-4.188, 5.451, 13.104], [-1.466, 5.371, 13.14], [1.436, 5.268, 13.123], [2.658, 2.937, 13.31], [-2.957, 3.228, 13.355], [-0.147, 3.192, 13.414], [-5.763, 3.342, 13.514], [-3.794, 7.912, 13.563], [-1.8, 1.675, 15.108], [0.996, 1.631, 15.109], [0.094, 6.307, 15.126], [-2.656, 6.342, 15.181], [-5.445, 6.33, 15.248], [-4.23, 4.181, 15.456], [1.338, 4.13, 15.445], [-1.463, 4.16, 15.474], [4.077, 4.184, 15.522], [-6.991, 4.203, 15.587], [-0.25, 2.715, 17.211], [2.501, 2.721, 17.253], [-3.068, 2.726, 17.24], [-4.005, 7.347, 17.257], [-1.186, 7.352, 17.265], [0.029, 5.209, 17.559], [2.803, 5.231, 17.593], [-2.758, 5.217, 17.602], [-8.356, 5.204, 17.606], [-5.534, 5.218, 17.628], [1.201, 3.763, 19.322], [-5.297, 8.394, 19.334], [-1.572, 3.752, 19.32], [-7.138, 3.756, 19.338], [-4.352, 3.758, 19.346], [1.493, 6.254, 19.677], [-0.356, 1.615, 19.665], [-1.282, 6.248, 19.674], [-6.861, 6.252, 19.683], [-4.063, 6.257, 19.688], [2.688, 4.788, 21.403], [-8.453, 4.791, 21.41], [-0.108, 4.795, 21.416], [-5.678, 4.789, 21.429], [-2.877, 4.792, 21.414], [-1.664, 2.649, 21.754], [1.122, 2.656, 21.751], [-4.441, 2.656, 21.766], [-5.366, 7.284, 21.761], [-2.59, 7.289, 21.764]]}, "structure_relaxed_in_r2scan": {"lattice_angstrom": [[4.639, 4.639, 0.0], [-9.278, 4.639, 0.0], [-4.279, -0.03, 38.673]], "species": ["Ru", "Ru", "Ru", "Ru", "Ru", "Ru", "Ru", "Ru", "Ru", "Ru", "Ru", "Ru", "Ru", "Ru", "Ru", "Ru", "Ru", "Ru", "Ru", "Ru", "Te", "Te", "Te", "Cd", "Cd", "Cd", "Te", "Te", "Te", "Cd", "Cd", "Cd", "Te", "Te", "Te", "Cd", "Cd", "Cd", "Te", "Te", "Te", "Cd", "Cd", "Cd", "Te", "Te", "Te", "Cd", "Cd", "Cd", "Te", "Te", "Te", "Cd", "Cd", "Cd", "Te", "Te", "Te", "Cd", "Cd", "Cd", "Te", "Te", "Te", "Te", "Ru", "Ru", "Ru", "Ru", "Ru", "Ru", "Ru", "Ru", "Ru", "Ru", "Ru", "Ru", "Ru", "Ru", "Ru", "Ru", "Ru", "Ru", "Ru", "Ru", "Ru", "Ru", "Ru", "Ru", "Ru", "Ru", "Ru", "Ru", "Ru", "Ru", "Ru", "Ru", "Ru", "Ru", "Ru", "Ru", "Ru", "Ru", "Ru", "Ru", "Ru", "Ru", "Ru", "Ru", "Ru", "Ru", "Ru", "Ru", "Ru"], "cartesian_positions_angstrom": [[-5.383, 5.935, -15.192], [1.066, 1.291, -15.165], [-2.657, 5.954, -15.156], [-1.711, 1.3, -15.134], [0.16, 5.91, -15.14], [-6.952, 3.817, -14.864], [1.406, 3.799, -14.846], [-1.426, 3.812, -14.848], [-5.118, 8.435, -14.813], [-4.174, 3.773, -14.778], [-6.79, 6.876, -13.161], [-0.286, 2.273, -13.151], [-1.23, 6.886, -13.142], [-3.998, 6.944, -13.113], [-3.057, 2.239, -13.062], [-2.804, 4.809, -12.838], [-5.483, 4.802, -12.795], [-8.323, 4.809, -12.813], [2.957, 4.77, -12.762], [0.071, 4.736, -12.67], [-1.717, 3.392, -11.025], [-6.973, 3.448, -11.032], [1.777, 3.407, -10.934], [0.263, 6.305, -10.515], [-4.414, 5.429, -10.358], [-0.293, 0.318, -10.139], [-4.669, 7.219, -8.239], [-0.023, 2.319, -8.132], [-4.596, 2.881, -8.101], [-2.312, 2.288, -6.546], [-2.33, 6.945, -6.599], [2.306, 2.28, -6.569], [-2.32, 4.639, -4.92], [-6.959, 4.639, -4.92], [2.32, 4.639, -4.92], [0.0, 0.0, -3.28], [0.0, 4.639, -3.28], [-4.639, 4.639, -3.28], [0.0, 2.32, -1.64], [0.0, 6.959, -1.64], [-4.639, 6.959, -1.64], [-2.32, 6.959, 0.0], [2.32, 2.32, 0.0], [-2.32, 2.32, 0.0], [-6.959, 4.639, 1.64], [2.32, 4.639, 1.64], [-2.32, 4.639, 1.64], [0.0, 4.639, 3.28], [-4.639, 4.639, 3.28], [0.0, 0.0, 3.28], [0.0, 6.959, 4.92], [-4.639, 6.959, 4.92], [0.0, 2.32, 4.92], [2.317, 2.188, 6.509], [-2.377, 2.461, 6.595], [-2.327, 6.998, 6.585], [-1.948, 4.709, 8.207], [-6.561, 4.648, 8.245], [2.082, 4.551, 8.158], [-9.189, 4.574, 8.776], [-2.968, 4.857, 10.756], [1.305, 3.774, 10.821], [-1.313, 2.175, 11.234], [-4.841, 7.376, 11.226], [-0.141, 6.756, 11.416], [-7.209, 5.228, 12.202], [-0.517, 0.56, 13.116], [-4.228, 5.488, 13.147], [-1.495, 5.362, 13.146], [1.45, 5.261, 13.093], [2.677, 2.881, 13.335], [-2.98, 3.233, 13.237], [-0.112, 3.163, 13.378], [-5.77, 3.338, 13.561], [-3.737, 7.902, 13.591], [-1.807, 1.676, 15.058], [0.979, 1.627, 15.12], [0.108, 6.305, 15.104], [-2.612, 6.343, 15.202], [-5.424, 6.338, 15.28], [-4.21, 4.193, 15.442], [1.358, 4.128, 15.42], [-1.452, 4.144, 15.485], [4.072, 4.177, 15.563], [-6.98, 4.213, 15.612], [-0.225, 2.725, 17.216], [2.504, 2.739, 17.242], [-3.041, 2.749, 17.222], [-3.992, 7.351, 17.263], [-1.163, 7.368, 17.273], [0.062, 5.23, 17.537], [2.835, 5.248, 17.593], [-2.726, 5.235, 17.598], [-8.326, 5.222, 17.619], [-5.496, 5.238, 17.644], [1.22, 3.794, 19.321], [-5.256, 8.428, 19.351], [-1.555, 3.778, 19.321], [-7.116, 3.782, 19.351], [-4.307, 3.779, 19.342], [1.53, 6.282, 19.672], [-0.324, 1.658, 19.651], [-1.24, 6.288, 19.66], [-6.822, 6.29, 19.666], [-4.036, 6.283, 19.674], [2.709, 4.82, 21.396], [-8.445, 4.814, 21.406], [-0.082, 4.832, 21.416], [-5.654, 4.829, 21.404], [-2.851, 4.84, 21.411], [-1.635, 2.694, 21.733], [1.16, 2.686, 21.75], [-4.402, 2.698, 21.766], [-5.338, 7.319, 21.757], [-2.534, 7.341, 21.769]]}}], "notes_on_the_results": {"notes": ["in cells 1 and 2 the two interfaces together are rich in the semiconductor's anions, as the search could choose among a face's endings and add atoms; a real contact with fewer to draw on could have another barrier", "the search could add or remove atoms at the chemical potentials given, as if from a reservoir, and the interface energy includes what that gained; had the two crystals been their only source, with pure elements left over, the same cells would give 2.08 J/m², or less if those elements reacted in turn", "the calculated gap is 0.2 to 0.4 eV narrower than the measured one"]}, "run_times": ["structure search with the learned potential PET-MAD, 3 runs (115 to 180 atoms): 450 to 948 s each on 16 vCPUs (AMD EPYC, Intel Xeon).", "r²SCAN relaxation in our DFT code, 2 runs (115 to 158 atoms): 206 to 223 s each on 16 vCPUs (AMD EPYC, Intel Xeon).", "r²SCAN single point in our DFT code (158 atoms): 876 s on 60 vCPUs (Intel Xeon).", "r²SCAN single point in our DFT code (115 atoms): 283 s on 16 vCPUs (AMD EPYC)."]}